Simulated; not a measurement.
{"formula": "BaZnSiO4", "space_group": "P6_3", "property": "Bader charges", "method": {"name": "r²SCAN, with Bader's analysis of the density", "program": "our DFT code", "known_error": "In our tests on over 100 crystals, our DFT code's and VASP's mean charges of an element differed by 0.01 e in the median, and by about 0.3 e at most, in perchlorates, where our DFT code's match a calculation with all the electrons."}, "notes": ["A Bader charge is not an oxidation state: in a salt it's usually smaller, and in an alloy it also counts how the atoms share the space.", "Our own script averages the atoms' charges, and gives any maximum of the density on a bond between two like atoms of a non-metal or metalloid to those atoms.", "The remaining notes are on the crystal's structure and ground state.", "The gap in r²SCAN is typically 20 to 30% too narrow, by our tests."], "values": {"mean_charges_e": {"Ba": 1.66, "Zn": 1.33, "Si": 3.3, "O": -1.57}, "mean_basin_volumes_Å3": {"Ba": 25.0, "Zn": 11.0, "Si": 2.8, "O": 16.3}}, "structure": {"cell": {"a": 9.097, "c": 8.727}, "sites": [["Ba", "2a", 0, 0, 0], ["Ba", "2b", "1/3", "2/3", 0.0291], ["Ba", "2b", "1/3", "2/3", 0.5301], ["Zn", "6c", 0.0107, 0.3299, 0.2171], ["Si", "6c", 0.0119, 0.3399, 0.8185], ["O", "6c", 0.0657, 0.3486, 0.9979], ["O", "6c", 0.0882, 0.2344, 0.7297], ["O", "6c", 0.0957, 0.5349, 0.757], ["O", "6c", 0.1945, 0.7616, 0.3009]], "relaxed_in": "r²SCAN", "starting_structure": "a calculated one from the Materials Project"}, "ground_state": {"method": "r²SCAN", "program": "our DFT code", "energy_above_hull_meV_per_atom": 10, "magnetic_order": "none"}, "run_times": {"this_property": ["Our DFT code, r²SCAN single point with Bader charges (42 atoms, 80 k-points): 39 s on 16 vCPUs (Intel Xeon)."]}}